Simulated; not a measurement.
{"formula": "Ca2IrAgN", "space_group": "P4/mmm", "property": "Mössbauer parameters", "of": {"nucleus": "193Ir"}, "method": {"name": "r²SCAN", "program": "dft", "known_error": "These runs use's own PAW data, which differ from the ground state's."}, "notes": ["Spin–orbit coupling is left out, which can move the gradients at and beside Ir. In our tests it moved some heavy elements' by next to nothing, and Bi's in Bi₂Se₃ by over half."], "values": {"sites": {"Ir": {"isomer_shift_mm_per_s": 1.42, "quadrupole_splitting_mm_per_s": -7.98, "Vzz_1e21_V_per_m2": -51.7, "asymmetry": 0, "Vzz_axis": "along c (towards a neighbouring N)"}}}, "structure": {"cell": {"a": 5.053, "c": 3.767}, "sites": [["Ca", "2e", 0, 0.5, 0.5], ["Ir", "1a", 0, 0, 0], ["Ag", "1c", 0.5, 0.5, 0], ["N", "1b", 0, 0, 0.5]], "relaxed_in": "r²SCAN", "starting_structure": "a calculated one from the Open Quantum Materials Database"}, "ground_state": {"method": "r²SCAN", "program": "dft", "energy_above_hull_meV_per_atom": 5, "magnetic_order": "none"}, "notes_on_the_results": {"notes": ["The parameters are for atoms at rest. Velocities are for the γ ray of 73 keV. The splitting has the sign of eQVzz, for the ground level's tabulated quadrupole moment Q of +751 mb (Stone, IAEA, INDC(NDS)-0833, 2021).", "By Löwdin's projections in the DFT code, Ir's d orbitals hold 7.81 electrons, and dxy + dx²−y² − (dxz + dyz)/2 − dz² is +0.89, with z along the axis of Vzz. These counts move charge from anions to cations, so they compare only between sites with like neighbours, and to about 0.03 electron. A positive imbalance makes Vzz more positive, but uneven p orbitals, which aren't counted, often outweigh it.", "The isomer shift is against Ir metal, from the density at the nucleus by a straight line that is fitted to the measured shifts of 7 sites. So few sites make the known error itself unsure, and five of them are complex ions, which we calculated in salts of our own choice."]}, "run_times": {"this_property": ["r²SCAN single point with electric field gradients (5 atoms, 3,840 k-points): 38 s on 4 vCPUs (Intel Xeon).", "r²SCAN single point with electric field gradients on a coarser k-mesh as a check (5 atoms, 1,944 k-points): 15 s on 4 vCPUs (Intel Xeon).", "r²SCAN single point (5 atoms, 882 k-points): 13 s on 4 vCPUs (AMD EPYC).", "Together these used 4.4 vCPU-minutes."]}}